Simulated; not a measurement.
{"formula": "CsSCN", "space_group": "Pnma", "property": "sound speeds, the Debye temperature, and rough estimates of the thermal conductivity", "method": {"name": "Christoffel's equation for sound, starting from the crystal as relaxed in AM05", "program": "VASP 6.6.1", "in_general": "The elastic constants, from strained cells in the ground state's own method, give the speeds and the Debye temperature. Cahill's model gives the conductivity of a glass, and Slack's formula a rough one for the crystal, with no scattering calculated and the anharmonicity guessed from Poisson's ratio. In our test on 51 measured crystals, with r²SCAN's elastic constants, Slack's was typically off by a factor of 2.6, either way. The ground state's own program gives the stresses. Our own scripts fit the elastic constants to them, and apply the published formulas."}, "structure": {"cell": {"a": 8.173, "b": 6.585, "c": 8.455}, "sites": [["Cs", "4c", 0.1903, 0.25, 0.0967], ["C", "4c", 0.1933, 0.25, 0.5512], ["N", "4c", 0.3044, 0.25, 0.4604], ["S", "4c", 0.0426, 0.25, 0.6779]], "relaxed_in": "AM05", "starting_structure": "a calculated one from the Materials Project"}, "values": {"longitudinal_sound_speed_of_a_polycrystal_in_km/s": null, "shear_sound_speed_of_a_polycrystal_in_km/s": null, "Debye_mean_of_the_sound_speeds_in_km/s": null, "highest_sound_speed_in_any_direction_in_km/s": null, "lowest_sound_speed_in_any_direction_in_km/s": null, "acoustic_impedance_of_a_polycrystal_in_MRayl": null, "Debye_temperature_from_the_elastic_constants_in_K": null, "least_lattice_thermal_conductivity_at_300_K_by_Cahill's_model_in_W/(m_K)": null, "lattice_thermal_conductivity_at_300_K_by_Slack's_formula_in_W/(m_K)": null}, "notes_on_the_results": {"notes": ["Sound, from the elastic constants by VASP's AM05: there are no speeds to give.", "Elastic constants in GPa (atoms relaxed under strains of about 1%, x along a and y in the plane of a and b): C₁₁ = 14.9, C₁₂ = 1.7, C₁₃ = 7.9, C₂₂ = 7.5, C₂₃ = −1.1, C₃₃ = 15.5, C₄₄ = 0.0, C₅₅ = 5.0, C₆₆ = 1.2.", "No moduli are given, since the strain ε₄ costs too little to tell whether the crystal is mechanically stable."]}, "run_times": {"this_calculation": ["The learned potential PET-OMat, finite-difference Hessian to precondition DFT's relaxation, 7 runs (16 atoms): 9 to 11 s each on 4 vCPUs (Intel Xeon), summing to 70 s.", "VASP, AM05 relaxation in a fixed cell for the elastic constants, 7 runs (16 atoms, 54 k-points): from 2.0 min (3 steps) to 6.0 min (5 steps) on 32 vCPUs, summing to 26 min.", "Together these used 14 vCPU-hours."]}}